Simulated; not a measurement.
{"formula": "Fe2PaF11", "space_group": "Ibam", "property": "orbital make-up of the electronic states", "method": {"name": "r²SCAN+U (U = 2.5 eV on Fe), with Löwdin's projections of the states", "program": "our DFT code", "known_error": "In our tests on eleven compounds of Cr to Ni, VASP's U, which acts on other orbitals than our DFT code's, gave the d states 1 to 9 points more of the valence edge, in one made the lowest empty state another band's, and moved the d states' centre up by up to 0.4 eV and the anion's p down by up to 0.6 in the five where those were compared, while another choice of orbitals often changes a share by 10 to 60% of itself."}, "notes": ["Our DFT code projects the states on free atoms' orbitals, made orthogonal by Löwdin's method, and our own script averages over energy, so counts and shares are approximate.", "A shell's centre is the mean energy of the middle 80% of its filled states, over all its element's atoms, and its marks are the means around their 10% and 90% points. Its count includes its share of the bonds, so a formally empty shell has one too.", "What a shell has below the lowest energy that is counted, as in the 2s bands of N, O and F, is left out, so its count can be short.", "Energies are from the valence-band top, and states are counted down to −12 eV. A shell may have gaps between its marks, so its centre is a mean and needn't be a level. Weight in a distant band can pull a mark far out, and the centre too.", "The U lowers the filled states of the shell that it acts on and raises the empty ones, so these figures depend on its size.", "In reality the 5f states of Pa are much changed by spin–orbit coupling and by correlation, which are left out, so their figures are only a rough guide.", "The shares of the highest filled and the lowest empty state are means over any states that are degenerate with them. Those within 0.3 eV can differ, since a flatter band nearby can outweigh that state.", "The rest of the states lies in shells that aren't named, such as most elements' outer s, or in no orbital, as between the atoms. Most metals' empty p shells aren't projected on, so their neighbours' counts and shares take in part of that weight.", "The d shell of Pa is wide enough to take in part of the neighbours' states, so its weight in the filled states can be too high.", "The remaining notes are on the crystal's structure and ground state.", "Few compounds of Pa have been made, so a missing competing phase is likelier than usual.", "In our tests on five chlorides and bromides, the gap in r²SCAN with a U was up to 1.5 eV too narrow. We have tested no fluoride, whose gap may be several eV too narrow.", "r²SCAN+U can choose the wrong magnetic order, or give one to a crystal that really has none."], "structure": {"cell": {"a": 7.234, "b": 9.502, "c": 10.853}, "sites": [["Fe", "8j", 0.1259, 0.3201, 0], ["Pa", "4a", 0, 0, 0.25], ["F", "4d", 0.5, 0, 0], ["F", "8j", 0.1368, 0.7272, 0], ["F", "16k", 0.0979, 0.186, 0.145], ["F", "16k", 0.231, 0.0677, 0.3663]], "relaxed_in": "r²SCAN+U (U = 2.5 eV on Fe)", "starting_structure": "a calculated one from the Alexandria database"}, "values": {"filled_shells": {"Fe 3d": {"electrons_per_atom": 5.5, "centre_eV": -5.24, "lower_mark_eV": -6.3, "upper_mark_eV": -1.6}, "Pa 6d": {"electrons_per_atom": 1.2, "centre_eV": -3.37, "lower_mark_eV": -4.7, "upper_mark_eV": -2.0}, "Pa 5f": {"electrons_per_atom": 1.2, "centre_eV": -2.35, "lower_mark_eV": -3.8, "upper_mark_eV": -1.0}, "F 2p": {"electrons_per_atom": 5.5, "centre_eV": -2.07, "lower_mark_eV": -4.3, "upper_mark_eV": -0.6}}, "shares_within_0.3_eV_of_the_valence_band_top_percent": {"F 2p": 96, "Fe 3d": 2, "the rest": 1}, "shares_within_0.3_eV_of_the_conduction_band_bottom_percent": {"Fe 3d": 77, "Pa 5f": 16, "F 2p": 6, "the rest": 1}, "shares_of_the_highest_filled_state_percent": {"F 2p": 96, "Fe 3d": 3, "the rest": 1}, "shares_of_the_lowest_empty_state_percent": {"Fe 3d": 81, "Pa 5f": 14, "F 2p": 4, "the rest": 1}}, "ground_state": {"method": "r²SCAN+U", "program": "our DFT code", "energy_above_hull_meV_per_atom": 91, "magnetic_order": "antiferromagnetic"}, "run_times": {"this_property": ["Our DFT code, r²SCAN+U single point with density of states (28 atoms, 4×4×4 k-mesh, 9×9×9 k-mesh for the density of states, spin-polarised): 6.4 min on 16 vCPUs (Intel Xeon)."]}}